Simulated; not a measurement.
{"formula": "MnRhIr2", "space_group": "I4/mmm", "property": "electric field gradients and quadrupole couplings", "method": {"name": "r²SCAN", "program": "dft", "known_error": "These runs use the DFT code's usual PAW data, as the ground state did."}, "notes": ["The gradients are for atoms at rest. Vzz is the tensor's principal value of largest size. A coupling is the size of eQVzz/h, for the isotope's tabulated quadrupole moment Q (Stone, IAEA, INDC(NDS)-0833, 2021).", "Spin–orbit coupling is left out, which can move the gradients at and beside Ir. In our tests it moved some heavy elements' by next to nothing, and Bi's in Bi₂Se₃ by over half.", "The gradients are those of the magnetic state, whose order, uneven filling of the orbitals or slight distortion can give a site a gradient or an asymmetry that the structure's symmetry forbids. Where it makes a site's atoms differ, the largest is given. An NQR line leaves out the hyperfine field of that order, which would split it.", "The remaining notes are on the crystal's structure and ground state.", "r²SCAN can give a metal moments that are too large, or that the real one lacks, and can choose the wrong order."], "caution": "Some of these results are doubtful; see the notes after them.", "values": {"sites": {"Mn": {"Vzz_1e21_V_per_m2": -0.7, "asymmetry": 0.0, "isotope": "55Mn", "quadrupole_coupling_size_MHz": 5.56, "highest_NQR_line_MHz": 1.67}, "Rh": {"Vzz_1e21_V_per_m2": -1.39, "asymmetry": 0.0}, "Ir": {"Vzz_1e21_V_per_m2": 3.78, "asymmetry": 0.0, "Vzz_axis": "along c", "isotope": "191Ir", "quadrupole_coupling_size_MHz": 74.6, "highest_NQR_line_MHz": 37.3}}}, "structure": {"cell": {"a": 3.809, "c": 7.643}, "sites": [["Mn", "2a", 0, 0, 0], ["Rh", "2b", 0, 0, 0.5], ["Ir", "4d", 0, 0.5, 0.25]], "relaxed_in": "r²SCAN", "starting_structure": "a calculated one from the Alexandria database"}, "ground_state": {"method": "r²SCAN", "program": "dft", "energy_above_hull_meV_per_atom": 21, "magnetic_order": "antiferromagnetic"}, "notes_on_the_results": {"notes": ["By Löwdin's projections in the DFT code, Ir's d orbitals hold 7.96 electrons, and dxy + dx²−y² − (dxz + dyz)/2 − dz² is −0.07, with z along the axis of Vzz. These counts move charge from anions to cations, so they compare only between sites with like neighbours, and to about 0.03 electron. A positive imbalance makes Vzz more positive, but uneven p orbitals, which aren't counted, often outweigh it.", "The gradient at Ir is less sure than the known error says.", "At Mn and Rh, a coarser mesh of k-points may change the gradient by up to a quarter, or by 0.04 × 10²¹ V/m² where it is small."]}, "run_times": {"this_property": ["r²SCAN single point with electric field gradients (8 atoms, 3,584 k-points, spin-polarised): 94 s on 16 vCPUs (Intel Xeon).", "r²SCAN single point with electric field gradients on a coarser k-mesh as a check (8 atoms, 1,690 k-points, spin-polarised): 6.9 min on 4 vCPUs (Intel Xeon).", "r²SCAN single point (8 atoms, 810 k-points, spin-polarised): 77 s on 4 vCPUs (Intel Xeon).", "Together these used 58 vCPU-minutes."]}}